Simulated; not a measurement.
{"property": "XPS core-level shifts at a defect", "host": "diamond", "formula": "C", "space_group": "Fd-3m", "defect": "O on a site of C next to O on a site of C", "symbol": "O_C–O_C(-2)", "charge": -2, "series": ["Core-level shifts of O in diamond", "Core-level shifts of the host's atoms around a guest on a site of C next to O on a site of C in diamond"], "method": "Every value is calculated by DFT, and not measured, in the plane-wave PAW program VASP 6.6.1. The cell has 216 sites, on a lattice from r²SCAN in our DFT code, with one mean-value k-point, a cutoff of 410 eV and the PAW files C and O. The start is the lowest state of this charge in an earlier search of many sites, shapes and spins, in r²SCAN and HSE06. Its relaxation is in the meta-GGA r²SCAN, as a closed shell. That state's bonds, charges and core levels are used to choose at most three atoms, within 5.5 Å of the defect. On that structure, r²SCAN, the screened hybrid HSE06 and the GGA PBEsol give each one's binding energy as the difference of two total energies (ΔSCF), without and with a whole core hole. Its electron leaves the cell, the valence electrons relax, and the atoms and the other core electrons are held. The hole has no spin, and there is no spin–orbit coupling. Such an energy holds a constant of the PAW file, so only its shift is given, from a reference in the same supercell. Our own code aligns each cell with the perfect one by its far atoms' core levels, and takes out the potential of a charged defect's images, as Kumagai and Oba's point charges (Phys. Rev. B 89, 195205) in the crystal's calculated static permittivity. The warm-ups start from neutral atoms' density, which in a charged cell draws a harmless warning from VASP's mixer (BRMIX).", "definitions": "A positive shift is to a higher binding energy. It's that between two peaks of one sample, with one Fermi level, in the limit of few defects. A defect that moves the Fermi level also moves all the peaks together, which isn't counted. A charged defect's own potential is counted, with no screening by free carriers or by a nearby defect of the other sign. The initial-state part is from the Kohn–Sham core level in the ground state, and the screening part is the rest, which is negative where the electrons screen the hole better than at the reference. The final state is the one that an SCF with a closed shell reached, and there are no satellites, widths or intensities. Few atoms lie beside a dilute defect, so a shift doesn't show that its peak could be seen. A small v is a vacancy.", "lab_check": "This method missed its lab check, whose mark was a mean miss of 25%. On 36 shifts of a host's atom with one or two known bonds changed, r²SCAN's mean miss was 0.63 eV, or 56% of the measured shifts' mean size (59% in HSE06 and 52% in PBEsol). Of the 34 that were measured at 0.3 eV or more, it gave 33 the right sign and 1 almost no shift, but it gave the smaller shift of Si–H in silicon the wrong sign. All are lines of O, C, Si, Ge or As, so no metal's line was checked, and none was measured at a lone defect in a bulk crystal. They are of the same bond at a surface, at an interface or in a film, where its strain, screening and charge differ. Our shift was too large in 13 of the 14 where our defect was charged (mostly O–H), and too small in 15 of the 22 where it was neutral. On 6 shifts between two forms of a guest, mostly in heavily doped or implanted samples, r²SCAN's mean miss was 2.55 eV (89%), with every sign right. Most of that miss is from two shifts in SiO₂ between forms of opposite charge, which it made about 2.5 times too large.", "known_error": "In our tests in r²SCAN, a cell about twice as large moved 35 shifts at 16 charged defects by a mean 0.02 eV (1.5% of their mean size) and at most 0.08, and 12 shifts at 6 neutral ones by a mean 0.04 eV (6%) and at most 0.15, at a deep defect in silicon. A cutoff of 600 eV with harder PAW files for the light elements moved 20 shifts by a mean 0.01 eV (0.7%). Like atoms' core levels in the perfect cells differ by up to 0.04 eV, and mostly by under 0.01, so a shift of under 0.1 eV means little. Searching 61 defects again, with three times the random moves, found a lower state at 7 of their 183 stable charges (4%).", "notes": ["With one k-point, atoms that should be alike beside a deep defect in silicon can differ in their places and shifts, and the most shifted of them is the one given. This host has shown the same error."], "lines": [{"line": "O 1s", "atom": "O1", "which": "the defect's own O", "neighbours_in_r²SCAN": "2 C at 1.36 to 1.37 Å", "against": "the line of O_i(0) in the same crystal", "shift_eV": {"r²SCAN": -2.06, "HSE06": -2.13, "PBEsol": -2.04}, "agreement_between_methods": "The three methods agree on the sign. They span 0.09 eV, or 4% of their mean size.", "parts_in_r²SCAN_eV": {"initial_state": -1.56, "screening": -0.5}, "alignment_and_images_included_in_r²SCAN_eV": -1.3, "reference_sites_in_r²SCAN": [{"neighbours": "2 C at 1.27 Å"}]}, {"line": "C 1s", "atom": "C3", "which": "the C whose bonds the defect changes most, or one of several such, which is on or near a site of its own, 1.4 Å from the nearest part of the defect", "neighbours_in_r²SCAN": "1 O at 1.36 Å and 3 C at 1.51 to 1.58 Å", "against": "the line of C in the perfect crystal", "shift_eV": {"r²SCAN": -0.18, "HSE06": -0.21, "PBEsol": -0.25}, "agreement_between_methods": "The three methods agree on the sign. They span 0.07 eV, or 33% of their mean size.", "parts_in_r²SCAN_eV": {"initial_state": -0.28, "screening": 0.1}, "alignment_and_images_included_in_r²SCAN_eV": -1.22, "reference_sites_in_r²SCAN": [{"neighbours": "4 C at 1.54 Å"}]}, {"line": "C 1s", "atom": "C7", "which": "of the C at and around the defect, the one with the largest initial-state shift, which is on or near a site of its own, 2.2 Å from the nearest part of the defect", "neighbours_in_r²SCAN": "3 C at 1.45 to 1.47 Å", "against": "the line of C in the perfect crystal", "shift_eV": {"r²SCAN": -5.51, "HSE06": -5.75, "PBEsol": -5.31}, "agreement_between_methods": "The three methods agree on the sign. They span 0.44 eV, or 8% of their mean size.", "parts_in_r²SCAN_eV": {"initial_state": -5.15, "screening": -0.36}, "alignment_and_images_included_in_r²SCAN_eV": -1.21, "reference_sites_in_r²SCAN": [{"neighbours": "4 C at 1.54 Å"}]}], "structure_in_r²SCAN": {"shape": "One O lies 0.45 Å from a 4-fold site of C, with 2 C at 1.36 to 1.37 Å. One O lies 0.45 Å from a 4-fold site of C, with 2 C at 1.36 to 1.37 Å. Those two atoms are 2.06 Å apart.", "largest_force_eV_per_Å": 0.02, "triplet_above_the_closed_shell_at_this_structure_and_k_point_eV": 1.27, "nearest_and_most_shifted_atoms": {"columns": "atom, x, y and z (Å from the defect's middle), and initial-state shift (eV; C 1s and O 1s) from its own site in the perfect crystal, or for one of the defect's own atoms from its reference", "rows": ["O1 0.374 -0.882 0.378 -1.56", "O2 -0.373 0.883 -0.378 -1.56", "C3 0.443 1.471 -1.299 -0.28", "C4 -0.443 -1.471 1.300 -0.28", "C5 -1.299 1.468 0.441 -0.27", "C6 1.299 -1.468 -0.441 -0.27", "C7 -1.482 -0.622 -1.478 -5.15", "C8 1.482 0.622 1.478 -5.15", "C9 1.371 2.288 -0.432 -1.66", "C10 -1.371 -2.288 0.432 -1.66", "C11 -0.431 2.287 1.369 -1.64", "C12 0.431 -2.286 -1.369 -1.64", "C13 0.449 -2.265 2.237 -1.33", "C14 -0.449 2.265 -2.236 -1.33", "C15 2.236 -2.263 0.449 -1.33", "C16 -2.236 2.263 -0.449 -1.33", "C17 2.226 -0.395 2.225 -1.88", "C18 -2.226 0.396 -2.225 -1.88", "C19 2.236 1.367 0.487 -1.99", "C20 -2.236 -1.367 -0.486 -1.99", "C21 0.487 1.367 2.235 -1.97", "C22 -0.487 -1.367 -2.234 -1.97"]}, "references": {"O_i(0)": "One O lies 0.88 Å from a 4-fold site of C, with 2 C at 1.27 Å. Of the host's other atoms, these have drawn apart: C–C from 1.54 to 2.38 Å."}, "primitive_cell_Å": ["0.0000 1.7799 -1.7799", "-1.7799 -1.7799 0.0000", "0.0000 1.7799 1.7799"], "supercell_matrix": [[-3, 0, 3], [-3, 0, -3], [-3, -6, -3]], "nearest_image_Å": 10.7}, "run_times": ["r²SCAN relaxation in VASP, with core levels and a triplet's single point, 2 runs (216 to 217 atoms): 361 to 564 s each on 16 vCPUs (AMD EPYC).", "r²SCAN relaxation of the perfect cell in VASP, with core levels and Bader charges (216 atoms): 156 s on 16 vCPUs (AMD EPYC).", "r²SCAN single point in VASP, and its Bader charges in critic2 (216 atoms): 141 s on 16 vCPUs (AMD EPYC).", "r²SCAN single points without a core hole and with each, in VASP, from a semilocal warm-up, 3 runs (216 to 217 atoms): 153 to 382 s each on 16 vCPUs (AMD EPYC).", "HSE06 single point without a core hole, in VASP, from a semilocal warm-up, 3 runs (216 to 217 atoms): 266 to 385 s each on 16 vCPUs (AMD EPYC, Intel Xeon).", "HSE06 single point with a core hole, in VASP, from a semilocal warm-up, 5 runs (216 to 217 atoms): 318 to 356 s each on 16 vCPUs (AMD EPYC, Intel Xeon).", "PBEsol single points without a core hole and with each, in VASP, from a semilocal warm-up, 3 runs (216 to 217 atoms): 142 to 316 s each on 16 vCPUs (AMD EPYC).", "PBEsol single point without a core hole, in VASP, from a semilocal warm-up (216 atoms): 80 s on 16 vCPUs (AMD EPYC)."]}